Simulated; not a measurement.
{"property": "how strain changes a hop's barrier", "host": "bcc W", "formula": "W", "defect": "Sn on a site of W paired with a vacancy of W", "symbol": "Sn_W–v_W", "method": "Plane-wave PAW DFT, in a supercell of 128 sites with 4×4×4 k-points, Methfessel–Paxton smearing of 0.2 eV and the defect's own symmetry, at 0 K and without vibrations, dispersion or spin–orbit coupling. The starts are the lowest form and the highest saddle of the lowest path for long-range travel that a search with elastic bands had found in r²SCAN, without strain and with an older build. That path keeps the vacancy within 4.5 Å of the guest. PBEsol relaxed the atoms to 0.005 eV/Å without strain, and to 0.01 at each strain of the series. The saddle, to twice those forces, came from a minimum-mode search on 2×2×2 k-points that tested its curvature and order once but not its ends, and was mostly followed by relaxations across that mode and our own Newton steps along it. r²SCAN and RPBE each moved the atoms again, without strain. Each method has its own lattice and elastic constants, and its cutoff's middle is 390 eV in PBEsol, 450 eV in r²SCAN and 390 eV in RPBE. Each relaxed cell was searched for lower electronic states of that symmetry. A strained one starts from the unstrained structure and magnetic order, so another form may come lower under strain. Dipoles come from the stress less the perfect supercell's, averaged over the defect's own symmetry.", "known_error": "This kind missed its check against measurements. The main methods missed five measured migration volumes, all small and four of them in metals, by 93% of their mean size on average, and one in its sign. PBEsol came within 15% on average of ten activation volumes of diffusion in Cu, Ag, Au and Al, but those are mostly the vacancy's formation. Five interstitials' anisotropies at rest in bcc metals came within 4% on average, though four were measured only as one range. No compound or saddle's anisotropy was checked. The k-mesh suits the barrier and the migration volume, in which its error mostly cancels, but is coarse for each state's own relaxation volume and dipole. ", "definitions": "Strain and stress are positive in tension. The conventional cell's a lies along x and its b in the plane of x and y, and tensors are listed as xx, yy, zz, yz, xz and xy. The elastic dipole is minus the formation energy's slope in the strain, with the atoms' chemical potentials fixed. The relaxation volume is that energy's slope in the pressure, where 1 Å³ is 6.24 meV/GPa. It's the crystal's change of volume at a fixed number of sites. An atom's listed neighbours are only its nearest, and may leave out bonds that are over about a tenth longer. So these volumes and the series leave out the new site that a vacancy's atom may take elsewhere, which its formation volume and enthalpy would include. The barrier is the saddle's energy over the lowest form's, which needn't lie beside it, and leaves out the defect's formation. The migration dipole is the saddle's less the mean over the lowest form's orientations, and a positive migration volume means that pressure raises the barrier. Under biaxial strain the crystal is a film on the named plane with a free face, and under uniaxial stress a bar along the named direction with free sides, both by linear elasticity. Slopes are for the printed orientation under each equivalent plane or direction. The series takes at each sign the one that lowers the energy most, as if the defect could turn, and does so for the form and the saddle separately, so it gives the easiest copy of this hop, which needn't be enough for long-range travel. The barrier's slopes hold only while a strain splits the lowest form's orientations by less than kT.", "notes": [], "host_crystal": {"space_group": "Im-3m", "a_b_c_Å": {"PBEsol": [3.154, 3.154, 3.154], "r²SCAN": [3.169, 3.169, 3.169], "RPBE": [3.197, 3.197, 3.197]}, "volume_per_atom_Å3": {"PBEsol": 15.69, "r²SCAN": 15.91, "RPBE": 16.34}, "bulk_modulus_GPa": {"PBEsol": 322, "r²SCAN": 319, "RPBE": 293}, "elastic_constants_in_PBEsol_GPa": {"C11": 549, "C12": 209, "C44": 149}}, "lowest_form": {"structure_in_PBEsol": {"point_group_within_0.04_Å": "3m", "in_words": "One Sn has 3 W at 2.73 Å and 7 W at 2.88 to 3.05 Å, and lies 0.33 Å from a site of W, which in the perfect crystal has 8 neighbours at a mean 2.73 Å. A site of W, which in the perfect crystal has 8 neighbours at a mean 2.73 Å, is empty, with 1 Sn at 2.40 Å and 7 W at 2.69 to 2.73 Å from its middle.", "nearest_atoms_Å": ["Sn -0.69 -0.69 0.69", "W 2.25 2.25 -2.25", "W 2.25 -0.87 -2.25", "W 2.25 2.25 0.87", "W -0.87 2.25 -2.25", "W 2.27 -0.88 0.88", "W -2.51 0.74 -0.74", "W -0.88 2.27 0.88", "W 0.74 0.74 2.51", "W 0.74 -2.51 -0.74", "W -0.88 -0.88 -2.27", "W -2.47 -2.47 -0.71", "W 0.71 -2.47 2.47", "W -2.47 0.71 2.47", "W -2.45 -2.45 2.45"]}, "Bader_charges_and_volumes_in_PBEsol": "Sn +0.03 e and 17.7 Å³", "elastic_dipole_eV": {"PBEsol": [-4.4, -4.4, -4.4, 2.6, 2.6, -2.6], "r²SCAN": [-4.3, -4.3, -4.3, 2.7, 2.7, -2.7], "RPBE": [-3.2, -3.2, -3.2, 2.5, 2.5, -2.5]}, "relaxation_volume_Å3": {"PBEsol": -2.2, "r²SCAN": -2.2, "RPBE": -1.8}}, "saddle": {"structure_in_PBEsol": {"point_group_within_0.04_Å": "m", "in_words": "One Sn has 8 W at 2.75 to 3.03 Å, and lies 0.18 Å from a site of W, which in the perfect crystal has 8 neighbours at a mean 2.73 Å. A site of W, which in the perfect crystal has 8 neighbours at a mean 2.73 Å, is empty, with 1 W at 1.69 Å and 7 W at 2.66 to 2.76 Å from its middle. The host's other largest moves are W by 1.05 Å.", "nearest_atoms_Å": ["Sn -1.52 -1.52 -0.05", "W 0.56 0.56 -0.95", "W 3.05 3.05 -1.50", "W 3.07 -0.03 1.59", "W -0.03 3.07 1.59", "W 3.09 3.09 1.62", "W -0.01 -0.01 1.69", "W 3.12 -0.07 -1.54", "W -3.26 0.00 -1.56", "W -0.07 3.12 -1.54", "W 0.00 -3.26 -1.56", "W -3.23 -3.23 -1.54", "W -0.03 -3.25 1.66", "W -3.25 -0.03 1.66", "W -3.22 -3.22 1.64", "W -1.61 -1.61 -3.08"]}, "Bader_charges_and_volumes_in_PBEsol": "Sn +0.02 e and 16.9 Å³", "elastic_dipole_eV": {"PBEsol": [-2.3, -2.3, -4.3, -1.8, -1.8, -4.4], "r²SCAN": [-1.8, -1.8, -3.7, -1.7, -1.7, -4.4], "RPBE": [-0.8, -0.8, -2.7, -1.5, -1.5, -3.9]}, "relaxation_volume_Å3": {"PBEsol": -1.5, "r²SCAN": -1.2, "RPBE": -0.8}}, "hop": {"largest_moves_between_its_ends": "W by (-1.5, -1.5, -1.6) Å", "barrier_eV": {"PBEsol": 2.22, "r²SCAN": 2.41, "RPBE": 2.16}, "migration_dipole_eV": {"PBEsol": [2.1, 2.1, 0.1, -1.8, -1.8, -4.4], "r²SCAN": [2.5, 2.5, 0.6, -1.7, -1.7, -4.4], "RPBE": [2.4, 2.4, 0.5, -1.5, -1.5, -3.9]}, "migration_volume_Å3": {"PBEsol": 0.7, "r²SCAN": 1.0, "RPBE": 1.0}, "slopes_of_the_barrier": {"meV_per_%_of_biaxial_strain": {"(1 1 0)": {"PBEsol": -84, "r²SCAN": -90, "RPBE": -81}, "(1 -1 0)": {"PBEsol": 75, "r²SCAN": 68, "RPBE": 61}, "(1 0 -1), (0 1 -1)": {"PBEsol": 10, "r²SCAN": 2, "RPBE": 1}, "(1 0 1), (0 1 1)": {"PBEsol": -55, "r²SCAN": -58, "RPBE": -55}}, "meV_per_%_of_strain_under_uniaxial_stress": {"[1 0 0], [0 1 0]": {"PBEsol": -15, "r²SCAN": -17, "RPBE": -16}, "[0 0 1]": {"PBEsol": 11, "r²SCAN": 7, "RPBE": 8}}}, "classical_rates_with_an_assumed_prefactor_of_1e13_per_s": {"at_400_°C": {"log10_of_hops_per_s": {"PBEsol": -3.6, "r²SCAN": -5.0, "RPBE": -3.2}, "factor_at_1_GPa_of_pressure": {"PBEsol": 0.93, "r²SCAN": 0.9, "RPBE": 0.9}, "range_of_the_methods_in_decades": 1.8}}}, "agreement_of_the_methods": "Each of the defect's volumes and slopes has 3 methods. Of the 9 that aren't close to zero, they agree on every sign, and their range is a median 19% of the largest size.", "series_in_PBEsol": {"hydrostatic_pressure": {"volume_change_%": [-1.5, 0.0, 1.5], "pressure_GPa": [5.0, 0.0, -4.67], "lowest_form": {"mean_distance_from_Sn_to_its_10_nearest_W_Å": [2.862, 2.88, 2.898], "mean_distance_from_an_empty_site_of_W_to_its_neighbours_Å": [2.656, 2.673, 2.691]}, "saddle": {"mean_distance_from_Sn_to_its_8_nearest_W_Å": [2.827, 2.844, 2.861], "mean_distance_from_an_empty_site_of_W_to_its_neighbours_Å": [2.566, 2.582, 2.598]}, "barrier_eV": [2.241, 2.22, 2.198]}, "biaxial_strain_on_(1 1 0)_unless_another_is_named": {"strain_%": [-2.0, -1.0, 0.0, 1.0, 2.0], "stress_GPa": [-12.59, -5.97, 0.0, 5.35, 10.14], "volume_change_per_unit_strain": 1.17, "lowest_form": {"plane": ["(1 -1 0)", "(1 -1 0)", null, "(1 1 0)", "(1 1 0)"], "mean_distance_from_Sn_to_its_10_nearest_W_Å": [2.857, 2.868, 2.88, 2.896, 2.913], "mean_distance_from_an_empty_site_of_W_to_its_neighbours_Å": [2.645, 2.659, 2.673, 2.686, 2.698]}, "saddle": {"plane": ["(1 -1 0)", "(1 -1 0)", null, "(1 1 0)", "(1 1 0)"], "mean_distance_from_Sn_to_its_8_nearest_W_Å": [2.816, 2.83, 2.844, 2.861, 2.879], "mean_distance_from_an_empty_site_of_W_to_its_neighbours_Å": [2.556, 2.57, 2.582, 2.596, 2.611]}, "barrier_eV": [2.124, 2.182, 2.22, 2.178, 2.136]}, "uniaxial_stress_along_[1 0 0]_unless_another_is_named": {"strain_%": [-1.0, 0.0, 1.0], "stress_GPa": [-4.45, 0.0, 4.21], "volume_change_per_unit_strain": 0.45, "lowest_form": {"mean_distance_from_Sn_to_its_10_nearest_W_Å": [2.875, 2.88, 2.885], "mean_distance_from_an_empty_site_of_W_to_its_neighbours_Å": [2.668, 2.673, 2.678]}, "saddle": {"direction": ["[0 0 1]", null, "[1 0 0]"], "mean_distance_from_Sn_to_its_8_nearest_W_Å": [2.835, 2.844, 2.847], "mean_distance_from_an_empty_site_of_W_to_its_neighbours_Å": [2.576, 2.582, 2.586]}, "barrier_eV": [2.202, 2.22, 2.197]}}, "run_times": ["PBEsol relaxation and search for lower states of the perfect supercell, in the DFT code (128 atoms): 61 s on 32 vCPUs (AMD EPYC).", "PBEsol relaxation and search for lower states, in the DFT code (127 atoms): 432 s on 32 vCPUs (AMD EPYC).", "PBEsol relaxations and searches for lower states under strain of the perfect supercell, in the DFT code, 5 runs (128 atoms): 158 to 628 s each on 32 vCPUs (AMD EPYC).", "PBEsol relaxations and searches for lower states under strain, in the DFT code, 3 runs (127 atoms): 1,482 to 2,699 s each on 32 vCPUs (AMD EPYC 9755, Intel Xeon).", "PBEsol saddle search, in the DFT code (127 atoms): 941 s on 32 vCPUs (AMD EPYC).", "PBEsol saddle search and search for lower states, in the DFT code (127 atoms): 1,150 s on 32 vCPUs (AMD EPYC 9755).", "PBEsol saddle searches and searches for lower states under strain, in the DFT code, 3 runs (127 atoms): 2,127 to 7,624 s each on 32 vCPUs (Intel Xeon).", "PBEsol saddle searches and searches for lower states under strain, in the DFT code, in which at least one calculation stopped for want of memory (127 atoms): 1,631 s on 32 vCPUs (Intel Xeon).", "r²SCAN relaxation and search for lower states of the perfect supercell, in the DFT code (128 atoms): 78 s on 32 vCPUs (AMD EPYC).", "r²SCAN relaxation and search for lower states, in the DFT code (127 atoms): 1,039 s on 32 vCPUs (AMD EPYC).", "r²SCAN saddle search and search for lower states, in the DFT code (127 atoms): 3,289 s on 32 vCPUs (Intel Xeon).", "RPBE relaxation and search for lower states of the perfect supercell, in the DFT code (128 atoms): 65 s on 32 vCPUs (AMD EPYC).", "RPBE relaxation and search for lower states, in the DFT code (127 atoms): 604 s on 32 vCPUs (AMD EPYC).", "RPBE saddle search and search for lower states, in the DFT code (127 atoms): 1,875 s on 32 vCPUs (Intel Xeon)."]}